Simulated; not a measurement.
{"formula": "Tl2CuRhF6", "space_group": "Fm-3m", "property": "effective masses", "method": {"name": "r²SCAN without spin–orbit coupling or phonons, as the bare bands' conductivity masses, averaged over each edge's carriers at 300 K", "program": "The DFT code and BoltzTraP2 26.3.1", "known_error": "We have no test on the edges of a gap that may lie between d levels, whose masses depend strongly on the functional."}, "notes": ["The distance to the next band is the least at one k-point, among the states within 0.1 eV of the edge.", "Spin–orbit coupling on its heavy atoms can change the masses markedly.", "Spin–orbit coupling splits a degenerate valence top, and in our tests on nine cubic crystals made the holes' density-of-states mass 1.8 times lighter.", "The remaining notes are on the crystal's structure and ground state.", "r²SCAN puts Cu's and Ag's filled d levels too high, so such a compound's gap is typically 1 to 2 eV too narrow, and can close."], "caution": "Some of these results are doubtful; see the notes after them.", "values": {"electron_mass_mₑ": 0.84, "electron_density_of_states_mass_mₑ": 1.7, "effective_density_of_conduction_states_at_300_K_per_cm3": 5.5e+19, "conduction_bottom_at": "X", "distance_to_the_next_conduction_band_eV": 1.19, "hole_mass_mₑ": 1.5, "hole_density_of_states_mass_mₑ": 15, "effective_density_of_valence_states_at_300_K_per_cm3": 1.4e+21, "valence_top_at": "L", "distance_to_the_next_valence_band_eV": 0.0}, "structure": {"cell": {"a": 8.33}, "sites": [["Tl", "8c", 0.25, 0.25, 0.25], ["Cu", "4a", 0, 0, 0], ["Rh", "4b", 0.5, 0.5, 0.5], ["F", "24e", 0.2543, 0, 0]], "relaxed_in": "r²SCAN", "starting_structure": "a calculated one from the Open Quantum Materials Database"}, "ground_state": {"method": "r²SCAN", "program": "dft", "energy_above_hull_meV_per_atom": 41, "magnetic_order": "none"}, "notes_on_the_results": {"notes": ["Two bands meet at the valence top, to within 5 meV.", "The gap of these bands, 0.57 eV, is well under HSE06's with spin–orbit coupling, 1.42, but HSE06 can overstate the gaps of such compounds, so either may be the nearer."]}, "run_times": {"this_property": ["r²SCAN single point with band energies, 3 runs (10 atoms, 6×6×6 k-mesh): from 5 s (bands at 1 k-point) to 13 s (bands at 124 k-points) on 4 vCPUs (Intel Xeon), summing to 25 s.", "r²SCAN single point with band energies, 4 runs (10 atoms, 6×6×6 k-mesh): from 10 s (bands at 251 k-points) to 20 s (bands at 320 k-points) on 16 vCPUs (Intel Xeon), summing to 55 s.", "BoltzTraP2, band interpolation and Boltzmann transport (10 atoms, 3 bands, 508 irreducible k-points): 14 s on 4 vCPUs (AMD EPYC).", "Together these used 17 vCPU-minutes."]}}